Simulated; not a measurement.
{"property": "binding energies and charge levels of a defect pair", "host": "litharge-type SnO", "formula": "SnO", "space_group": "P4/nmm", "defect": "N on a site of O next to a vacancy of O", "symbol": "N_O–v_O", "method": "The defects' values and the gaps are calculated by DFT, and not measured. The main ones are the hybrid HSE06's, with r²SCAN's beside them where those were obtained. The program is the DFT code, a plane-wave PAW code, at 420 eV, with one mean-value k-point in each supercell. In every functional the cell is held at r²SCAN's lattice, and the host's sites and the distances between them are r²SCAN's. At each charge r²SCAN relaxed many starts in the small cell (sites, bonds made or broken, spins and random moves), and the best of those in the main cell. HSE06 then relaxed the best few at the charges that might be stable, with further starts where a carrier might settle on one atom. Charged cells have Kumagai and Oba's correction (Phys. Rev. B 89, 195205), by our own code, with the static permittivity. Band edges are the perfect crystal's in the same functional, a hybrid's from a coarse mesh plus r²SCAN's change to a fine one, and they aren't shifted to the measured gap. As a check of the size, r²SCAN's lowest structures were relaxed again in the large cell. There is no spin–orbit coupling, dispersion term or vibrational energy. Each run's spin is collinear and fixed. Open shells with no net spin were tried only on dangling bonds in a covalent crystal, or where some moments had turned over by themselves. Holes on separate anions were mostly tried only with parallel spins, so their net spin is undecided.", "known_error": "Against 60 measured levels of pairs, most of them in Si and none a deep one in an oxide, this method's HSE06 missed by 0.09 eV on average and by at most 0.42, so close levels or spins may be in the wrong order, and 14 of the 60 came out metastable or at or beyond a band's edge. Against 18 measured binding energies HSE06 missed by 0.21 eV on average and by at most 0.74, nearly always binding too strongly. Other functionals' values weren't checked against measurements. Levels in wide-gap oxides and nitrides are probably less sure, since they move with the share of exact exchange. The large cell moved about 95% of r²SCAN's levels and bindings by 0.09 eV or less, though it tends to move a layered host's further. Searching 61 defects again, with three times the random moves, found a lower state in HSE06 for 5 of them, by 0.2 to 0.5 eV, and at 7 of 183 stable charges.", "definitions": "The two parts are nearest neighbours of their kinds of site, and an interstitial lies beside its partner or on an atom beside it. A binding energy is the separate parts' energy less the pair's, so it's positive where they attract. At a fixed charge the parts share it in the cheapest way that their counted states allow, which may leave a hole (h⁺) or an electron (e⁻) to the crystal. At a given Fermi level each has its own stable charge, and electrons come and go at that level. A neutral defect is the lowest of its neutral state and its charged ones with their carriers given to the crystal, at the band's edge or self-trapped. Each charge has the lowest sites, shape and spin that were found for it, so a level may join states on unlike sites. Levels are thermodynamic. Stable charges, structures and unlabelled values are HSE06's. A level at or just beyond an edge is of a localised state, and may lie inside the real gap, above all where HSE06's is too narrow. Another functional's values are for the same charges, from its own valence band, and may lie outside its own gap. They're left out where no such state was obtained in it, or its lowest isn't counted. A state isn't counted if a carrier has over 30% of its weight spread on the far half of the atoms, so shallow, hydrogen-like levels are missing, and such a donor or acceptor shows as charged across the gap. Nor is one in which the host breaks down at an extreme charge, by joining its anions with more holes than the parts bring or by further atoms leaving their sites, though most that have a milder charge's shape do count, as do most pairs with v_O at +2. Such states weren't searched in full. A state's energy is its cell's less the perfect cell's, with its electrons exchanged at the valence band's top and no reservoir for its atoms. Its nearest atoms are in Å from its middle. An atom's moment is the spin in its share of the cell, which can be a neighbour's dangling bond's. A small v is a vacancy.", "notes_with_values_in_HSE06_unless_they_name_another_method": [], "band_gap_eV": {"HSE06": 0.61, "r2SCAN": 0.37}, "binding_energies": {"at_fixed_charge": [{"reaction": "N_O(-1) + v_O(+2) → N_O–v_O(+1)", "binding_eV": {"HSE06": 0.61, "r2SCAN": 0.64, "r2SCAN_in_the_large_cell": 0.57}}, {"reaction": "N_O(-1) + v_O(0) → N_O–v_O(-1)", "binding_eV": {"HSE06": 0.15, "r2SCAN": 0.15, "r2SCAN_in_the_large_cell": 0.13}}], "by_fermi_level_in_HSE06": [{"fermi_level": "the valence band's top", "reaction": "N_O(-1) + v_O(+2) → N_O–v_O(+1)", "binding_eV": {"HSE06": 0.61}}, {"fermi_level": "mid-gap", "reaction": "N_O(-1) + v_O(0) → N_O–v_O(+1) + 2 e⁻", "binding_eV": {"HSE06": 0.55}}, {"fermi_level": "the conduction band's bottom", "reaction": "N_O(-1) + v_O(0) → N_O–v_O(-1)", "binding_eV": {"HSE06": 0.15}}], "between_neutral_defects_in_HSE06": {"binding_eV": {"HSE06": 0.58}, "with_their_carriers_in_the_crystal": ["N_O(-1)"]}, "further_apart_in_r2SCAN": {"charge": 1, "about": "Some pairings beyond nearest neighbours, on the nearest pair's kinds of site, each relaxed once at its spin, with no search. A negative energy means that it's bound more strongly.", "pairings": [{"sites_apart_Å": 3.81, "energy_above_the_nearest_pair_eV": {"r2SCAN": 0.12}}, {"sites_apart_Å": 4.94, "energy_above_the_nearest_pair_eV": {"r2SCAN": 0.37}}]}}, "stable_charges_in_HSE06": [1, -1], "charge_transition_levels": [{"transition": "(+1/-1)", "above_valence_band_eV": {"HSE06": 0.51, "r2SCAN": 0.29, "r2SCAN_in_the_large_cell": 0.28}, "below_conduction_band_in_HSE06_eV": 0.11}], "levels_of_metastable_charges_between": [{"transition": "(+1/0)", "above_valence_band_eV": {"HSE06": 0.58, "r2SCAN": 0.34}, "below_conduction_band_in_HSE06_eV": 0.03}, {"transition": "(0/-1)", "above_valence_band_eV": {"HSE06": 0.43, "r2SCAN": 0.24}, "below_conduction_band_in_HSE06_eV": 0.18}], "parts_alone": {"N_O": {"stable_charges_in_HSE06": [-1], "charge_transition_levels": []}, "v_O": {"stable_charges_in_HSE06": [2, 0], "charge_transition_levels": [{"transition": "(+2/0)", "above_valence_band_eV": {"HSE06": 0.28, "r2SCAN": 0.05, "r2SCAN_in_the_large_cell": 0.06}, "below_conduction_band_in_HSE06_eV": 0.34}], "levels_of_metastable_charges_between": [{"transition": "(+2/+1)", "above_valence_band_eV": {"HSE06": 0.35, "r2SCAN": 0.09, "r2SCAN_in_the_large_cell": 0.12}, "below_conduction_band_in_HSE06_eV": 0.26}, {"transition": "(+1/0)", "above_valence_band_eV": {"HSE06": 0.2, "r2SCAN": 0.0, "r2SCAN_in_the_large_cell": 0.01}, "below_conduction_band_in_HSE06_eV": 0.41}]}}, "states": [{"method": "HSE06", "charge": 1, "stable_for_fermi_levels_eV": [0.0, 0.51], "net_spin_μB": 0, "structure": "One N lies on a 4-fold site of O, with 4 Sn at 2.14 to 2.24 Å. A 4-fold site of O is empty, 2.58 Å from the N.", "energy_eV": {"HSE06": 751.889}, "of_which_Kumagai_Oba_correction_eV": 0.035, "nearest_atoms": ["N 0.89 0.93 -0.01", "Sn -0.85 1.18 -1.22", "Sn 1.14 -0.81 1.24", "Sn 0.99 2.84 1.12", "Sn 2.84 0.98 -1.11", "O 0.78 -2.59 0.00", "Sn -2.91 -0.94 1.27", "O -2.55 -2.65 0.00", "O -2.61 0.76 0.03", "Sn -0.86 -2.98 -1.27", "O 2.96 -0.95 0.13", "O -1.03 2.99 -0.09", "O 2.94 2.90 0.02"]}, {"method": "HSE06", "charge": 0, "stable_for_fermi_levels_eV": null, "net_spin_μB": 1, "structure": "One N lies on a 4-fold site of O, with 4 Sn at 2.14 to 2.21 Å. A 4-fold site of O is empty, 2.57 Å from the N. Its largest moments, in μB, are 0.22 on Sn, 0.17 on Sn and 0.10 on Sn.", "energy_eV": {"HSE06": 752.472}, "of_which_Kumagai_Oba_correction_eV": 0}, {"method": "HSE06", "charge": -1, "stable_for_fermi_levels_eV": [0.51, 0.61], "net_spin_μB": 0, "structure": "One N lies on a 4-fold site of O, with 4 Sn at 2.15 to 2.19 Å and 2 O at 2.77 to 2.78 Å. A 4-fold site of O is empty, 2.58 Å from the N.", "energy_eV": {"HSE06": 752.901}, "of_which_Kumagai_Oba_correction_eV": 0.117, "nearest_atoms": ["N -0.91 -0.91 0.01", "Sn 2.70 0.94 -1.12", "Sn 0.97 2.70 1.13", "Sn -0.94 0.88 -1.17", "Sn 0.91 -0.92 1.15", "Sn -2.80 -0.93 1.11", "Sn -0.94 -2.79 -1.12", "O -0.96 2.75 0.04", "O 2.82 -1.01 -0.07", "O -2.95 0.97 -0.09", "O -2.89 -2.85 -0.01", "O 0.98 -2.96 0.04", "O 2.89 2.91 -0.01"]}], "search": {"charges_tried": [-3, -2, -1, 0, 1, 2, 3], "r2SCAN_relaxations_in_the_small_cell": 292, "r2SCAN_relaxations_in_the_main_cell": 20, "HSE06_relaxations": 3}, "host_crystal": {"lattice": "relaxed in r²SCAN", "primitive_cell_Å": ["3.8076 0.0000 0.0000", "0.0000 3.8076 0.0000", "0.0000 0.0000 4.9395"], "atoms_Å": ["Sn 0.9519 0.9519 1.1471", "Sn 2.8557 2.8557 3.7924", "O 2.8557 0.9519 0.0000", "O 0.9519 2.8557 0.0000"], "static_permittivity_in_r2SCAN_xx_yy_zz": [20.8, 20.8, 11.6], "supercells": {"small": {"atoms": 72, "nearest_image_Å": 11.3}, "main": {"atoms": 120, "nearest_image_Å": 13, "matrix": [[-1, -2, 2], [2, 1, 2], [-2, 3, 0]], "k_point": [0.23, -0.23, -0.25]}, "large": {"atoms": 240, "nearest_image_Å": 17}}}, "run_times": ["search of many r²SCAN relaxations, four at a time, in the small cell, 11 runs (71 to 72 atoms): 831 to 2,328 s each on 16 vCPUs (AMD EPYC).", "r²SCAN relaxation, in the main cell, 23 runs: 53 to 353 s each on 8 vCPUs (AMD EPYC, Intel Xeon).", "HSE06 band edges, in the primitive cell (4 atoms): 7 s on 32 vCPUs (AMD EPYC).", "r²SCAN band edges, in the primitive cell, 2 runs (4 atoms): 6 to 8 s each on 32 vCPUs (AMD EPYC).", "HSE06 relaxation, in the main cell, 4 runs: 6 to 10 s each on one H100.", "r²SCAN relaxation, in the large cell, 3 runs: 5 to 6 s each on one H100."]}